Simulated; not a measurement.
{"series": "infrared bands: on hydroxylated monoclinic HfO₂(-111), with 2.3 terminal OH and 2.3 bridging OH per nm²: SiMe₃L binds at O–H and loses L as HL", "what_changes": "the ligand L", "about": "These values are gathered from the members' own records, and the series may have further members that aren't given here. A pair of members is compared in the methods that have both. The methods disagree on it if two put it in opposite orders, each by more than any stated margin, and it's otherwise too close to tell if one is within that margin. Signs are counted likewise. A percentage is null where the mean size is within the margin. Agreement between methods doesn't show that they're right.", "quantities": [{"quantity": "the harmonic wavenumber of the mean C–H stretch of CH₃ on M, after the step, in cm⁻¹", "methods_and_checks": ["Plane-wave PAW DFT on slabs in VASP 6.6.1, with each method's force constants at its own minimum, for the atoms around the named group alone. In the quantity's name, M stands for an added group's central atom, A for one of the face's own atoms other than C, N, O or a chalcogen, and Hal for a halogen. A mean is over r²SCAN+rVV10's modes of that motion, by our code's assignment, whatever their phase or intensity, so neither it nor a highest mode need be where a member's band peaks. The other methods' modes are matched to those. Anharmonicity, which these values lack, lowers a stretch of H by about 4%, or more if it's hydrogen-bonded. Against 27 measured bands of groups on oxides and nitrides, mostly as powders or films, r²SCAN+rVV10's wavenumbers (with anharmonicity for stretches of H, and otherwise harmonic) are a median 1.5% off, or 27 cm⁻¹, with 11 too high. 25 are within 6%, and the worst is 9% off. Of 24 differences of 20 cm⁻¹ or more between like bands, 19 have the right sign, and their median error is 60%. 2 more measured bands couldn't be matched with a calculated one. 1 hadn't finished, and couldn't turn the verdict. That missed our marks, which were a median of 2.5%, nine in ten within 6%, four signs in five, and differences to 50%."], "members": [{"member": "Cl", "note": "Here it's the mean C–H stretch of CH₃ on Si.", "r²SCAN+rVV10": 3051.0, "rev-vdW-DF2": 2970.0, "PBEsol": 2990.0}, {"member": "NMe₂", "note": "Here it's the mean C–H stretch of CH₃ on Si.", "r²SCAN+rVV10": 3056.0, "rev-vdW-DF2": 2978.0, "PBEsol": 2997.0}], "agreement": {"margin": 10.0, "all methods": {"on_each_member's_sign": {"agree": 2, "disagree": 0}, "on_each_pair's_order": {"agree": 0, "disagree": 0, "too_close_to_tell": 1}}, "rev-vdW-DF2 against r²SCAN+rVV10": {"on_each_member's_sign": {"agree": 2, "disagree": 0}, "on_each_pair's_order": {"agree": 0, "disagree": 0, "too_close_to_tell": 1}, "mean_difference": -79.5, "mean_absolute_difference_as_percent_of_the_mean_size": 2.6, "mean_absolute_difference_in_changes_between_members_as_percent_of_their_mean_size": null}, "PBEsol against r²SCAN+rVV10": {"on_each_member's_sign": {"agree": 2, "disagree": 0}, "on_each_pair's_order": {"agree": 0, "disagree": 0, "too_close_to_tell": 1}, "mean_difference": -60.0, "mean_absolute_difference_as_percent_of_the_mean_size": 2.0, "mean_absolute_difference_in_changes_between_members_as_percent_of_their_mean_size": null}}}, {"quantity": "the harmonic wavenumber of the mean umbrella of CH₃ on M, after the step, in cm⁻¹", "methods_and_checks": ["Plane-wave PAW DFT on slabs in VASP 6.6.1, with each method's force constants at its own minimum, for the atoms around the named group alone. In the quantity's name, M stands for an added group's central atom, A for one of the face's own atoms other than C, N, O or a chalcogen, and Hal for a halogen. A mean is over r²SCAN+rVV10's modes of that motion, by our code's assignment, whatever their phase or intensity, so neither it nor a highest mode need be where a member's band peaks. The other methods' modes are matched to those. Anharmonicity, which these values lack, lowers a stretch of H by about 4%, or more if it's hydrogen-bonded. Against 27 measured bands of groups on oxides and nitrides, mostly as powders or films, r²SCAN+rVV10's wavenumbers (with anharmonicity for stretches of H, and otherwise harmonic) are a median 1.5% off, or 27 cm⁻¹, with 11 too high. 25 are within 6%, and the worst is 9% off. Of 24 differences of 20 cm⁻¹ or more between like bands, 19 have the right sign, and their median error is 60%. 2 more measured bands couldn't be matched with a calculated one. 1 hadn't finished, and couldn't turn the verdict. That missed our marks, which were a median of 2.5%, nine in ten within 6%, four signs in five, and differences to 50%."], "members": [{"member": "Cl", "note": "Here it's the mean umbrella of CH₃ on Si.", "r²SCAN+rVV10": 1257.0, "rev-vdW-DF2": 1231.0, "PBEsol": 1201.0}, {"member": "NMe₂", "note": "Here it's the mean umbrella of CH₃ on Si.", "r²SCAN+rVV10": 1265.0, "rev-vdW-DF2": 1238.0, "PBEsol": 1210.0}], "agreement": {"margin": 10.0, "all methods": {"on_each_member's_sign": {"agree": 2, "disagree": 0}, "on_each_pair's_order": {"agree": 0, "disagree": 0, "too_close_to_tell": 1}}, "rev-vdW-DF2 against r²SCAN+rVV10": {"on_each_member's_sign": {"agree": 2, "disagree": 0}, "on_each_pair's_order": {"agree": 0, "disagree": 0, "too_close_to_tell": 1}, "mean_difference": -26.5, "mean_absolute_difference_as_percent_of_the_mean_size": 2.1, "mean_absolute_difference_in_changes_between_members_as_percent_of_their_mean_size": null}, "PBEsol against r²SCAN+rVV10": {"on_each_member's_sign": {"agree": 2, "disagree": 0}, "on_each_pair's_order": {"agree": 0, "disagree": 0, "too_close_to_tell": 1}, "mean_difference": -55.5, "mean_absolute_difference_as_percent_of_the_mean_size": 4.4, "mean_absolute_difference_in_changes_between_members_as_percent_of_their_mean_size": null}}}]}